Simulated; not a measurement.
{"formula": "MnPd5S", "space_group": "P4/mmm", "property": "magnetocrystalline anisotropy and orbital moments", "method": {"name": "r²SCAN with spin–orbit coupling, in the projected form, by second variation, summed by tetrahedra", "program": "dft", "known_error": "On 20 ferromagnetic metals in our tests, given their measured structures and orders, it had the measured easy direction for 16 and the anisotropy constant within a factor of two for 10, but another order can reverse its sign. r²SCAN has no unique form for spins that can tilt. On 60 random magnets with small cells, in the DFT code but with smearing, older PAW data and coarser k-meshes, the spin–orbit part in its multicollinear form, which we trust less, differed from the projected form's by a median of 21%, and had the other sign for 6. In the projected form, second variation came within 10% of self-consistent runs for 56 of the 58 of those that had both."}, "notes": ["The anisotropy is for 0 K, and includes the dipolar energy. We haven't tested the orbital moments against measurements.", "An element's sites are numbered as they come in the structure.", "The remaining notes are on the crystal's structure and ground state.", "r²SCAN can give a metal moments that are too large, or that the real one lacks, and can choose the wrong order."], "values": {"anisotropy_constant_MJ_per_m3": -0.31, "anisotropy_energy_meV_per_magnetic_atom": -0.21, "easy_plane_at_right_angles_to": "c", "direction_is_clear_of_the_k_point_error": true, "orbital_moments_μB": {"spins along c": {"Mn": 0.014, "Pd1": 0.005, "Pd2": 0.006}, "spins along a": {"Mn": 0.014, "Pd1": 0.007, "Pd2": 0.005}}}, "structure": {"cell": {"a": 3.936, "c": 6.856}, "sites": [["Mn", "1a", 0, 0, 0], ["Pd", "1c", 0.5, 0.5, 0], ["Pd", "4i", 0, 0.5, 0.2867], ["S", "1d", 0.5, 0.5, 0.5]], "relaxed_in": "r²SCAN", "starting_structure": "a calculated one, made by putting other elements into a structure from the Materials Project or the Crystallography Open Database and relaxing it with the learned potential PET-OMat"}, "ground_state": {"method": "r²SCAN", "program": "dft", "energy_above_hull_meV_per_atom": 0, "magnetic_order": "antiferromagnetic"}, "notes_on_the_results": {"notes": ["In the calculated order, spins are parallel out to 5.57 Å, and opposed in all of the Mn–Mn pairs at 6.86 Å and in none at 7.87 Å. The real crystal's pattern can be another.", "Spin–orbit coupling is added to the collinear state by second variation. In r²SCAN the spin moments within atomic spheres are Mn ±4.31, Pd1 ±0.13, Pd2 ±0.10 μB.", "The spins lie in the plane at right angles to c. Along c they cost 0.206 meV per magnetic atom more, so K = −0.310 MJ/m³, to within about 0.014 from the k-points and how they are summed.", "In meV per magnetic atom, the energy along a less that along c is made of −0.071 from spin–orbit coupling in second variation with smearing, −0.004 from removing the smearing and −0.131 from the dipolar fields between the atoms (without a sample's shape). Half the change in each element's spin–orbit energy is Mn +0.027, Pd −0.106, S −0.006. That splits what two elements cause together equally between them, and would add up to the first part if second order were exact.", "Orbital moments are means over a site's atoms, projected on orthogonalised (Löwdin) atomic orbitals, in second variation, and positive where parallel to the atom's spin.", "The dipolar part is summed over the spin density of the run without spin–orbit coupling. It leaves out each atom's field on itself, taking an atom to be all the points that lie nearest to it.", "In its projected form, r²SCAN sees the spin density only along the direction that is being tested, so a tilt of the spins away from that direction has no exchange field.", "The finest k-mesh has 1,600 points. The directions' energies are summed on it by tetrahedra, which have no smearing but converge more slowly with the k-mesh. The density, the spin and orbital moments and the elements' shares have a Gaussian smearing of 0.1 eV. The PAW data and the cutoff, of 528 eV, are the defaults of the DFT code."]}, "run_times": {"this_property": ["r²SCAN single point (14 atoms, 200 k-points, spin-polarised): 35 s on 4 vCPUs (Intel Xeon).", "NumPy and SciPy, dipolar sum over the spin density: 10 s on 4 vCPUs (Intel Xeon).", "r²SCAN single point with force-theorem magnetic anisotropy, continued from the converged state (14 atoms, 200 k-points, 1,600-point k-mesh for the non-self-consistent bands, spin-polarised): 8.7 min on 4 vCPUs (Intel Xeon).", "Together these used 38 vCPU-minutes."]}}